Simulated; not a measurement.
{"formula": "DyErY2N4", "space_group": "P2/m", "property": "refractive index and optical absorption", "method": {"name": "r²SCAN by independent particles, moved to HSE06's gap, without excitons, local fields, phonons or spin–orbit coupling", "program": "our DFT code", "known_error": "We have no test with 4f electrons held in the core, and in our tests on 54 other crystals with direct gaps over 1.2 eV, it missed the refractive index measured below the gap by 3% on average."}, "notes": ["The onsets share the error of HSE06's gap. In our tests on six semiconductors with 4f electrons in the core, HSE06's gap was narrower than the measured one, mostly an edge of absorption, by 0.35 eV on average and by up to 0.6.", "The remaining notes are on the crystal's structure and ground state.", "Dy and Er are calculated as trivalent, with their 4f electrons held in the core, so those moments and levels are left out. Their PAW files are pslibrary's, regenerated with an added f projector that was set by agreement with VASP."], "caution": "Some of these results are doubtful; see the notes after them.", "values": {"refractive_index_at_long_wavelengths": 2.97, "electronic_permittivity": 8.79, "refractive_index_at_589_nm": 2.98, "birefringence_at_long_wavelengths": 0.001, "birefringence_at_589_nm": 0.005, "abbe_number": null, "onset_of_direct_absorption_at_1_per_μm_eV": 1.36, "onset_above_band_gap_eV": 0.36, "onset_of_direct_absorption_at_10_per_μm_eV": 1.52, "direct_absorption_at_589_nm_per_μm": 20, "efficiency_of_an_ideal_solar_cell_0.5_μm_thick_by_direct_absorption_percent": 22.4}, "structure": {"cell": {"a": 5.97, "b": 3.447, "c": 5.971, "beta": 109.47}, "sites": [["Dy", "1a", 0, 0, 0], ["Er", "1e", 0.5, 0.5, 0], ["Y", "1f", 0, 0.5, 0.5], ["Y", "1g", 0.5, 0, 0.5], ["N", "2m", 0.2521, 0, 0.7524], ["N", "2n", 0.2509, 0.5, 0.2486]], "relaxed_in": "r²SCAN", "starting_structure": "a calculated one from the Alexandria database"}, "ground_state": {"method": "r²SCAN", "program": "our DFT code", "energy_above_hull_meV_per_atom": 3, "magnetic_order_without_4f_moments": "none"}, "notes_on_the_results": {"notes": ["Every transition is moved up by 0.50 eV, which makes the least direct gap 1.00 eV, as in HSE06. That is also its band gap.", "The transition across r²SCAN's least direct gap, at Γ, is weak: its Kane energy 2|p|²/m is 0.01 eV, as a mean over polarisations. That is summed over the 3 transitions within about 0.03 eV of the lowest. The first transition at that point whose mean Kane energy is 1 eV or more lies 0.41 eV higher.", "Direct absorption that is under 1 per μm, but can still matter in a thick piece, begins at the least direct gap of 1.00 eV.", "The polarisations' onsets lie close together: their spread, from where one reaches 1 per μm to where all do, is 0.01 eV.", "Up to 8 eV, the mean ε₂, smoothed by 0.1 eV, has a peak of 5.6 at 1.9 eV.", "Light of 589 nm lies above the direct gap, so the index there is the real part of a complex one, which we haven't tested and which can change fast with the wavelength. The mean index doesn't rise from 656 nm to 486, where it is 3.14 and 2.77, so it has no Abbe number.", "Sunlight (AM1.5G) offers 48.4 mA/cm² above the band gap of 1.00 eV, of which a film 500 nm thick on a mirror, with no reflection at its front, absorbs 34.8. With only the radiative loss of a perfect absorber with that gap, a film's efficiency would be 22.4%. That is as uncertain as the absorption near the edge.", "The shift exceeds the gap that it corrects, so the strength of the absorption near the edge is uncertain. The 4f electrons of Dy and Er are held in the core, so every transition from or to them is missing, and the real crystal can absorb light below these onsets.", "The remaining notes are on the crystal's structure and ground state.", "In r²SCAN, a gap as narrow as this crystal's is often half the real one, or less."]}, "run_times": {"this_property": ["Our DFT code, HSE06 single point with band energies (8 atoms, 128 k-points, bands at 2 k-points): 61 s on 16 vCPUs (Intel Xeon).", "Our DFT code, r²SCAN single point with independent-particle optics (8 atoms, 250 k-points, 78 bands, k·p interpolation between the k-points): 3.0 min on 4 vCPUs (Intel Xeon).", "Our DFT code, r²SCAN single point with independent-particle optics (8 atoms, 250 k-points, 1 k-point for the optics, 30 empty bands): 26 s on 4 vCPUs (Intel Xeon).", "Together these used 30 vCPU-minutes."]}}